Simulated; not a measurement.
{"fragment": "CoCp", "formula": "CoC5H5", "abbreviations": {"Cp": "cyclopentadienyl, C5H5"}, "face": "Co(0001)", "about": "Part of a network of reactions for the thermal atomic layer deposition of Co on itself. The slab was cut from the crystal at rev-vdW-DF2's lattice (a = 2.478, c = 4.003 Å), and is 6.0 Å thick, with its lowest 50% of atoms held. It's a magnet in rev-vdW-DF2, with up to 1.7 μB on an atom, and the learned potentials that proposed its structures take no spin. In rev-vdW-DF2's tests of this slab with Cl, CO and an adatom, a finer k-mesh than the energies' moved an energy of adsorption by up to 0.02 eV (1.2%), a wider cell (where the site was the same) by 0.01 eV (0.7%), and more held layers by 0.02 eV (0.9%), where the percentages are of those energies' mean size. r²SCAN+rVV10 makes the clean slab a stronger magnet than rev-vdW-DF2 does (1.80 μB an atom against 1.67), and can stand apart on it: counted from CH₄ and H₂, it puts a C atom 0.67 eV higher, against at most 0.13 on the pure metals without spin.", "method": "Plane-wave PAW DFT. rev-vdW-DF2 made the structures and vibrations, from starts that learned potentials proposed, and r²SCAN+rVV10, optB88-vdW and RPBE are single points on those structures. optB88-vdW is close kin to rev-vdW-DF2, so their agreement shows little, and RPBE has no dispersion, so it binds large fragments too weakly. A star marks what is adsorbed. Each fragment is alone in its cell on a clean face, where a film that grows is crowded and rough. Energies are electronic, with no zero-point energy unless they say so. The slab is Co64, with its lowest 32 atoms held, in a cell of 0.85 nm² by 22.5 Å, with a dipole correction. Its k-mesh is 2×2 shifted for structures and 3×3 shifted for energies, which are extrapolated from a Gaussian smearing of 0.2 eV. Each energy had a search for lower electronic states. rev-vdW-DF2's also tested for a magnet, and the other methods have spin only where it found one. Free molecules and solids were relaxed in rev-vdW-DF2 too, in cells and meshes of their own, and each method has one cutoff for them and the slab. Atoms count as bonded within 1.22 times the sum of their covalent radii plus 0.1 Å, and hollows of different stacking aren't told apart. Wavenumbers are with the slab held still, so by the reduced mass the stretch of a bond to one of its atoms is too low, by up to about half where that atom is much the lighter.", "search": "The learned potential PET-MAD relaxed 112 starts, which were made by docking it at random sites. It then tried 96 changes to the lowest. Another learned potential relaxed 144 more starts. DFT relaxed 5 of the proposed structures.", "known_errors": ["Against 9 binding energies of H, O and small molecules on Ru, Rh and Ir, derived from measurements, the mean absolute error was 0.33 eV (29% of the mean size) in rev-vdW-DF2, 0.49 (43%) in r²SCAN+rVV10, 0.33 (29%) in optB88-vdW and 0.29 (25%) in RPBE. In rev-vdW-DF2, all of them were too strong. RPBE's error is mostly that of NH₃ and two alkanes, which it binds too weakly or not at all. In rev-vdW-DF2, 7 differences between them of over 0.2 eV (0.61 on average) were 25% off, and 100% had the right sign. So rev-vdW-DF2 missed our pass mark (0.2 eV and 25%, with differences under 50% off and 85% right in sign). Trends between faces are barely tested. No measured case had a halogen, a precursor or a large ligand, or was on Mo or a compound.", "In all 26 whole reactions that were checked against tabulated enthalpies (of metal halides, carbonyls and RuO₄), all four methods put the way from the gaseous precursor to the film too far uphill, by a mean 1.6 to 1.9 eV a molecule (47% to 57% of the mean size). Their spread doesn't show this error, and how it's shared among the steps is unknown.", "A random 75 early fragments were searched again, about three times as hard and from another seed. In rev-vdW-DF2 that found a state over 0.1 eV lower (3% of a mean formation energy) in 6 of them, by at most 0.8 eV. The larger ones among them had had about 50 to 65 starts on PET-MAD, where later ones have 112."], "first_starts_that_became_something_else_on_PET-MAD": {"Co(CHCHCHCH)(CH)*": 3, "Co(CHCHCHCHCH)*": 2, "Co(cyclo[CCCHCHCH])* + 2 H*": 1, "Co(CHCHCHCHC)* + H*": 1}, "formation_energy_eV": {"reaction": "Co(solid) + 5 CH4(g) → Co(Cp)* + 7.5 H2(g)", "rev-vdW-DF2": 5.17, "r²SCAN+rVV10": 5.82, "optB88-vdW": 5.1, "RPBE": 6.48, "range": "1.38 eV, 24% of their mean size (0.72 eV without RPBE)", "signs": "agree"}, "in_rev-vdW-DF2": {"bonded": "Co to 3 Co", "bonds_to_the_slab_Å": {"Co1–Co(s)": [2.26, 2.27, 2.28]}, "own_bonds_Å": {"Co1–C2": 2.11, "Co1–C4": 2.11, "C2–C4": 1.43, "Co1–C6": 2.11, "C4–C6": 1.43, "Co1–C8": 2.11, "C6–C8": 1.43, "Co1–C10": 2.11, "C2–C10": 1.43, "C8–C10": 1.43}, "bader_charge_e": 0.09, "bader_charges_e": {"Co1": 0.26, "C2": -0.1, "C4": -0.1, "C6": -0.1, "C8": -0.1, "C10": -0.1}, "work_function_eV": {"clean": 5.21, "with_it": 4.43}, "d_band_centre_of_the_bonded_atoms_when_clean_eV": -1.39, "moment_of_the_cell_μB": {"clean": 106.89, "with_it": 106.92}, "largest_move_of_a_slab_atom_Å": 0.08, "wavenumbers_cm-1": "40 52 58 98 104 153 314 315 319 556 557 790 802 803 805 805 877 878 993 993 1039 1040 1104 1245 1326 1327 1403 1404 3135 3136 3147 3149 3156", "poses_and_their_eV_above_it_on_the_structures_mesh": [["Co to 3 Co", 0.0], ["Co to 3 Co", 0.07], ["Co to 4 Co; C to 1 Co (×2); C to 2 Co", 0.54]], "structure_Å": "Co1 0.00 0.00 1.71; C2 0.88 -0.86 3.42; H3 1.66 -1.63 3.40; C4 -0.53 -1.09 3.44; H5 -1.02 -2.06 3.42; C6 -1.18 0.18 3.45; H7 -2.26 0.34 3.44; C8 -0.18 1.20 3.44; H9 -0.35 2.27 3.43; C10 1.10 0.55 3.43; H11 2.07 1.05 3.39; Co(s) 1.31 -0.77 0.02; Co(s) 0.01 1.49 0.01; Co(s) -1.29 -0.78 0.02"}, "run_times": ["a search for a fragment's poses with the learned potential PET-MAD (75 atoms): 408 s on 16 vCPUs (AMD EPYC).", "relaxations with a learned potential, and not DFT (75 atoms): 20 s on one shared H100.", "rev-vdW-DF2 relaxation of a slab, 6 runs (64 to 75 atoms): 82 to 1,427 s each on 16 vCPUs (AMD EPYC, Intel Xeon).", "rev-vdW-DF2 single point on a slab, with a search for lower electronic states, 3 runs (64 to 75 atoms): 138 to 294 s each on 16 vCPUs (AMD EPYC, Intel Xeon).", "r²SCAN+rVV10 single point on a slab, with a search for lower electronic states, 2 runs (64 to 75 atoms): 241 to 582 s each on 16 vCPUs (AMD EPYC, Intel Xeon).", "optB88-vdW single point on a slab, with a search for lower electronic states, 2 runs (64 to 75 atoms): 211 to 277 s each on 16 vCPUs (AMD EPYC, Intel Xeon).", "RPBE single point on a slab, with a search for lower electronic states, 2 runs (64 to 75 atoms): 124 to 270 s each on 16 vCPUs (AMD EPYC, Intel Xeon).", "rev-vdW-DF2 force constants of an adsorbate by finite differences in the DFT code, 2 runs (75 atoms): 847 to 1,155 s each on 16 vCPUs (AMD EPYC, Intel Xeon)."]}